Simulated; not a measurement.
{"material": "amorphous SiO₂/largely crystalline HfO₂ with an oxide layer of 75% Al and 25% Ga", "family": "dipole layers between amorphous silica and largely crystalline hafnia", "design": {"dopant": "Ga", "codopant": "Al", "share": 75}, "added_cations_1e14_per_cm2": {"Al": 5.44, "Ga": 1.81}, "method": "Learned potentials made this structure. NEP89 quenched the two films, and PET-MAD relaxed them, and then, with every mass set to 25 u, melted the middle of the stack at 5000 K, held it at 3200 K for 4.5 ps, cooled it to 1400 K in 9 ps and then to 100 K, and relaxed it. r²SCAN at 500 eV (PAW, Γ point, dipole correction) then relaxed it for up to 12 steps, towards 0.12 eV/Å. Atoms tagged 0 stayed where the potentials put them, and those tagged 2 moved as one body. The undoped stacks' and crystalline oxides' values were calculated beforehand in the DFT code, with the same PAW files. A threshold shift is the vacuum step of a blank, which is the same stack with a layer of HfO₂, less this stack's.", "check_against_measurements": "This method missed its check: for six elements, differences between mean shifts were 0.32 V off, where 0.25 was allowed and predicting no change gives 0.44. That supports a large change's direction, and not its size. The other quantities are unchecked. Measured with Al alone, in other stacks: +40 mV for each 10¹⁴/cm² (Suarez-Segovia et al., IEEE Electron Device Letters), and +0.12 V for 0.56 nm of its oxide (Zheng et al., IEEE Transactions on Electron Devices, 2022). No measured shift was compared for Ga.", "limits": "There is no silicon channel, gate metal or fixed charge, and the layer was put at the interface by hand. The potentials have no explicit long-range electrostatics. PET-MAD's energies favour large dipoles more than r²SCAN's do, so it probably exaggerates differences between layers. The slab's free faces can set its gap. The melt's height is fixed by an assumed volume for each oxide, which the added thickness mostly repeats.", "note": "This is one small glass. Its step scatters from glass to glass by 0.6 to 1.2 V, depending on the layer, so only the mean of many is a prediction. A state's shares are as the DFT code divides it among the atoms, and another division would give other shares.", "zero_of_the_shifts": "The blank only adds HfO₂ to HfO₂, which should shift nothing, yet its vacuum step lies 0.26 ± 0.05 V from that of the stack with no layer, for an unknown cause. So the zero of these shifts is unsure by about that much, and those from the blank were mostly more negative than the measured ones.", "threshold_shift_of_all_cells_V": {"mean": 0.193, "standard_error": 0.076, "cells": 128, "mean_from_the_stack_with_no_layer": 0.458}, "r2SCAN": {"vacuum_step_hafnia_less_silica_eV": -1.466, "slab_gap_eV": 4.078, "highest_filled_state_shares": {"O": 0.95, "Si": 0.05, "Hf": 0.0, "Al": 0.0, "Ga": 0.0}, "lowest_empty_state_shares": {"O": 0.4, "Si": 0.0, "Hf": 0.59, "Al": 0.0, "Ga": 0.0}, "threshold_shift_V": 0.498, "largest_force_left_eV_per_angstrom": 0.115, "dopants": {"Al": {"effective_coordination_number": 4.12, "oxygen_bond_angstrom": 1.789, "share_of_its_oxygens_on_Si": 0.24, "share_of_its_oxygens_on_Hf": 0.67}, "Ga": {"effective_coordination_number": 4.75, "oxygen_bond_angstrom": 1.922, "share_of_its_oxygens_on_Si": 0.12, "share_of_its_oxygens_on_Hf": 0.62}}, "Si_O_Si_bridges": 44, "oxygens_on_one_Si": 8, "O_O_bonds": 0}, "structure_from_the_learned_potentials": {"cell_angstrom": [10.5, 10.5, 29.0], "elements": "O O O Si O O Si O O Si Si Si O O Si Si O Si O Si O Si Si Si O O Si O Si O O O Si Si O O Si O O Si O O Si O O O O O O O O O O Si O Si Si O O Si O O O O O O O O Si O O O O Hf Hf O O O O O O O O Hf Hf O O Hf O O O Hf O O O O Hf Hf O O O O Hf O Hf O O O Hf O Hf Hf O O O O O Hf Hf Hf O O O Hf Hf O O Hf O Hf O O O Hf O Hf O O O O Hf O Hf O Al Al O Al Ga O O O O O O Al O O Ga Al Al O O O", "tags": "01101111001111000100001000001101110101111011110100001100111001111000101021211221222121121211111111222211122221221211122112212211122222112112221111111111111111111111", "positions_angstrom": [[9.99, 1.163, 5.559], [9.202, 0.673, 9.919], [2.413, 9.15, 12.889], [6.334, 0.602, 7.349], [10.23, 8.417, 9.52], [10.144, 3.399, 14.444], [9.081, 4.203, 13.532], [6.092, 0.943, 13.15], [8.33, 4.993, 8.052], [7.31, 4.896, 9.316], [9.794, 2.104, 9.353], [4.939, 8.542, 10.258], [6.095, 7.772, 11.155], [0.237, 2.666, 10.492], [10.016, 8.405, 7.94], [2.273, 7.023, 7.169], [2.165, 5.665, 6.271], [7.347, 6.794, 10.771], [5.89, 4.426, 8.635], [10.462, 2.546, 6.348], [2.137, 4.033, 8.34], [7.879, 7.685, 6.126], [4.483, 3.284, 15.05], [8.198, 4.75, 6.435], [9.816, 9.944, 7.439], [5.176, 10.099, 6.797], [4.969, 8.501, 7.019], [7.59, 0.715, 6.33], [7.039, 1.961, 14.058], [7.095, 6.578, 9.223], [8.616, 7.689, 7.563], [6.912, 4.239, 17.789], [0.652, 3.947, 11.374], [10.136, 8.173, 11.11], [2.608, 6.528, 8.694], [7.398, 5.067, 10.967], [9.007, 10.452, 6.114], [1.918, 3.436, 12.279], [3.598, 4.516, 10.612], [7.66, 1.149, 9.7], [1.012, 7.393, 11.525], [3.49, 7.952, 6.574], [2.521, 7.794, 11.998], [8.714, 5.636, 14.172], [8.207, 2.677, 9.206], [5.978, 2.679, 15.055], [8.546, 9.016, 5.362], [9.875, 4.477, 12.152], [6.987, 0.029, 8.714], [0.841, 7.789, 7.218], [8.214, 6.169, 5.592], [1.482, 3.083, 5.987], [3.48, 8.048, 10.714], [3.503, 3.533, 11.946], [6.249, 7.796, 6.281], [5.566, 3.624, 7.236], [2.461, 5.112, 9.514], [8.74, 7.343, 11.378], [4.195, 2.085, 11.663], [2.477, 4.132, 6.756], [10.492, 2.224, 7.931], [7.797, 3.193, 13.287], [6.64, 1.597, 10.82], [5.018, 10.102, 10.878], [3.158, 6.51, 12.774], [5.664, 2.043, 7.549], [4.088, 3.887, 6.608], [4.992, 8.235, 8.608], [5.403, 0.978, 11.648], [6.736, 4.058, 6.188], [1.105, 5.121, 10.38], [9.41, 3.754, 6.005], [3.208, 0.421, 21.624], [8.482, 0.567, 19.496], [1.796, 5.677, 22.109], [10.197, 1.463, 16.602], [2.098, 9.19, 19.912], [8.417, 2.179, 23.589], [8.419, 9.175, 23.59], [1.532, 3.921, 18.136], [0.681, 0.428, 21.824], [5.932, 3.929, 21.824], [0.359, 9.178, 23.636], [5.772, 5.775, 17.398], [9.713, 0.427, 23.216], [3.333, 7.333, 15.427], [1.997, 5.808, 19.968], [1.797, 9.177, 22.109], [4.769, 0.314, 17.707], [8.418, 5.679, 23.591], [0.09, 0.21, 14.454], [7.954, 3.88, 19.399], [7.163, 2.06, 20.005], [6.21, 6.312, 15.458], [7.124, 5.684, 20.066], [3.045, 9.884, 15.556], [3.478, 7.503, 19.419], [6.004, 9.212, 18.08], [8.46, 7.422, 21.632], [3.167, 9.175, 23.582], [8.461, 0.423, 21.633], [0.358, 2.178, 23.637], [0.686, 5.877, 18.324], [4.767, 7.614, 17.855], [9.28, 10.043, 16.135], [5.933, 0.43, 21.824], [3.207, 3.925, 21.626], [0.679, 3.927, 21.821], [4.46, 7.427, 23.211], [7.235, 7.328, 17.839], [7.048, 9.178, 22.117], [1.795, 2.178, 22.109], [7.454, 9.174, 19.874], [5.606, 2.178, 23.637], [4.665, 9.252, 19.716], [9.408, 5.327, 18.972], [0.599, 7.996, 14.442], [4.46, 0.426, 23.209], [9.713, 3.927, 23.215], [0.689, 1.986, 18.302], [1.902, 2.105, 20.024], [0.682, 7.427, 21.823], [5.934, 7.429, 21.826], [3.16, 3.892, 19.519], [4.46, 3.927, 23.21], [5.607, 5.677, 23.638], [7.928, 10.319, 17.629], [4.395, 6.151, 14.266], [4.376, 2.378, 19.417], [7.047, 2.179, 22.116], [3.165, 2.176, 23.58], [3.167, 5.679, 23.581], [0.36, 5.676, 23.636], [9.712, 7.427, 23.215], [10.391, 0.092, 19.08], [8.35, 7.212, 19.489], [3.209, 7.423, 21.624], [2.291, 0.752, 17.868], [10.23, 7.706, 19.076], [8.458, 3.926, 21.633], [7.048, 5.678, 22.118], [5.607, 9.18, 23.637], [3.579, 0.556, 19.497], [5.852, 9.167, 15.969], [0.744, 9.463, 13.407], [4.304, 8.851, 15.067], [4.318, 5.42, 18.89], [9.983, 1.79, 14.89], [1.63, 7.918, 16.049], [0.349, 6.355, 16.38], [8.23, 1.162, 14.842], [0.378, 9.169, 16.89], [4.396, 4.692, 15.866], [8.455, 8.319, 15.221], [3.463, 2.191, 15.575], [3.465, 0.731, 16.539], [10.126, 9.446, 12.074], [4.199, 3.996, 13.457], [9.726, 6.875, 14.976], [6.736, 7.936, 15.056], [0.802, 9.07, 18.666], [2.043, 7.582, 17.949], [9.423, 2.468, 19.088], [5.339, 7.99, 13.858]]}, "structure_after_r2SCAN": {"cell_angstrom": [10.5, 10.5, 29.0], "elements": "O O O Si O O Si O O Si Si Si O O Si Si O Si O Si O Si Si Si O O Si O Si O O O Si Si O O Si O O Si O O Si O O O O O O O O O O Si O Si Si O O Si O O O O O O O O Si O O O O Hf Hf O O O O O O O O Hf Hf O O Hf O O O Hf O O O O Hf Hf O O O O Hf O Hf O O O Hf O Hf Hf O O O O O Hf Hf Hf O O O Hf Hf O O Hf O Hf O O O Hf O Hf O O O O Hf O Hf O Al Al O Al Ga O O O O O O Al O O Ga Al Al O O O", "tags": "01101111001111000100001000001101110101111011110100001100111001111000101021211221222121121211111111222211122221221211122112212211122222112112221111111111111111111111", "positions_angstrom": [[9.99, 1.163, 5.559], [9.138, 0.705, 9.927], [2.304, 8.933, 13.165], [6.334, 0.602, 7.349], [10.216, 8.441, 9.513], [9.703, 3.39, 14.476], [8.741, 4.203, 13.465], [5.755, 0.957, 13.053], [8.33, 4.993, 8.052], [7.31, 4.896, 9.316], [9.726, 2.12, 9.322], [4.847, 8.519, 10.251], [6.007, 7.76, 11.142], [0.11, 2.733, 10.465], [10.016, 8.405, 7.94], [2.273, 7.023, 7.169], [2.165, 5.665, 6.271], [7.292, 6.821, 10.757], [5.89, 4.426, 8.635], [10.462, 2.546, 6.348], [2.137, 4.033, 8.34], [7.879, 7.685, 6.126], [4.102, 3.088, 15.024], [8.198, 4.75, 6.435], [9.816, 9.944, 7.439], [5.176, 10.099, 6.797], [4.969, 8.501, 7.019], [7.59, 0.715, 6.33], [6.676, 1.968, 13.965], [7.088, 6.59, 9.205], [8.616, 7.689, 7.563], [6.165, 4.159, 17.764], [0.492, 4.002, 11.368], [10.06, 8.253, 11.098], [2.608, 6.528, 8.694], [7.369, 5.1, 10.966], [9.007, 10.452, 6.114], [1.74, 3.433, 12.247], [3.486, 4.519, 10.612], [7.595, 1.175, 9.702], [0.889, 7.432, 11.545], [3.49, 7.952, 6.574], [2.403, 7.688, 12.032], [8.257, 5.641, 14.01], [8.137, 2.692, 9.174], [5.642, 2.594, 15.048], [8.546, 9.016, 5.362], [9.707, 4.465, 12.179], [6.987, 0.029, 8.714], [0.841, 7.789, 7.218], [8.214, 6.169, 5.592], [1.482, 3.083, 5.987], [3.391, 8.062, 10.8], [3.316, 3.494, 11.894], [6.249, 7.796, 6.281], [5.566, 3.624, 7.236], [2.376, 5.121, 9.516], [8.65, 7.455, 11.367], [3.979, 2.062, 11.478], [2.477, 4.132, 6.756], [10.492, 2.224, 7.931], [7.446, 3.19, 13.198], [6.516, 1.605, 10.775], [4.887, 10.104, 10.76], [2.864, 6.284, 12.675], [5.664, 2.043, 7.549], [4.088, 3.887, 6.608], [4.992, 8.235, 8.608], [5.213, 0.993, 11.514], [6.736, 4.058, 6.188], [0.991, 5.156, 10.353], [9.41, 3.754, 6.005], [2.343, 0.411, 21.589], [7.656, 0.552, 19.451], [0.93, 5.668, 22.074], [9.493, 1.444, 16.574], [1.263, 9.196, 19.869], [7.551, 2.169, 23.553], [7.553, 9.165, 23.555], [0.716, 3.907, 18.104], [-0.185, 0.418, 21.788], [5.066, 3.92, 21.789], [-0.507, 9.169, 23.6], [5.058, 5.728, 17.473], [8.847, 0.418, 23.181], [2.666, 7.125, 15.354], [1.164, 5.789, 19.938], [0.931, 9.168, 22.074], [3.997, 0.287, 17.702], [7.552, 5.67, 23.556], [-0.178, 0.257, 14.447], [7.17, 3.856, 19.388], [6.346, 2.045, 19.977], [5.586, 6.262, 15.551], [6.266, 5.683, 20.002], [2.245, 9.616, 15.68], [2.675, 7.475, 19.406], [5.184, 9.168, 18.016], [7.594, 7.412, 21.596], [2.301, 9.166, 23.547], [7.595, 0.413, 21.598], [-0.508, 2.169, 23.602], [-0.134, 5.865, 18.27], [3.991, 7.552, 17.866], [8.546, 10.079, 16.114], [5.067, 0.42, 21.788], [2.341, 3.915, 21.591], [-0.187, 3.918, 21.786], [3.594, 7.418, 23.176], [6.477, 7.333, 17.808], [6.183, 9.169, 22.081], [0.929, 2.169, 22.073], [6.623, 9.17, 19.826], [4.74, 2.168, 23.602], [3.84, 9.229, 19.685], [8.6, 5.325, 18.978], [0.049, 8.011, 14.422], [3.594, 0.417, 23.174], [8.847, 3.917, 23.18], [-0.104, 1.98, 18.292], [1.067, 2.082, 19.998], [-0.184, 7.417, 21.788], [5.068, 7.42, 21.79], [2.331, 3.881, 19.492], [3.594, 3.918, 23.175], [4.741, 5.668, 23.603], [7.163, 10.301, 17.551], [3.876, 5.963, 14.339], [3.544, 2.36, 19.436], [6.181, 2.169, 22.08], [2.299, 2.166, 23.544], [2.301, 5.669, 23.545], [-0.506, 5.667, 23.6], [8.846, 7.417, 23.18], [9.57, 0.079, 19.058], [7.551, 7.199, 19.466], [2.343, 7.414, 21.589], [1.542, 0.81, 17.778], [9.431, 7.688, 19.058], [7.592, 3.916, 21.598], [6.182, 5.669, 22.082], [4.741, 9.17, 23.602], [2.765, 0.539, 19.465], [4.996, 9.105, 15.886], [0.503, 9.468, 13.503], [3.472, 8.716, 14.771], [3.513, 5.38, 18.892], [9.583, 1.749, 14.847], [1.037, 7.97, 16.066], [-0.41, 6.364, 16.361], [7.844, 1.082, 14.675], [-0.388, 9.161, 16.87], [3.859, 4.454, 15.883], [7.761, 8.329, 15.17], [3.087, 1.91, 15.375], [2.741, 0.592, 16.483], [10.134, 9.561, 12.005], [3.952, 3.844, 13.439], [9.102, 6.948, 14.91], [6.024, 7.909, 15.082], [-0.032, 9.058, 18.638], [1.276, 7.554, 17.931], [8.604, 2.442, 19.032], [4.749, 7.809, 13.806]]}, "run_times": ["melt and quench of 2 cells with the learned potential PET-MAD, 64 runs (164 atoms): 2,020 to 6,448 s each on 4 vCPUs (AMD EPYC, Intel Xeon).", "r²SCAN relaxation, 128 runs (164 atoms): 102 to 666 s each on 16 vCPUs (AMD EPYC, Intel Xeon).", "HSE06 single point, 4 runs (164 atoms): 408 to 1,128 s each on 16 vCPUs (AMD EPYC, Intel Xeon)."]}